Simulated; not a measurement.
{"formula": "TiAu3Zn5", "space_group": "P6_3/mcm", "property": "electric field gradients and quadrupole couplings", "method": {"name": "r²SCAN", "program": "dft", "known_error": "These runs use the DFT code's usual PAW data, as the ground state did."}, "notes": ["The gradients are for atoms at rest. Vzz is the tensor's principal value of largest size. A coupling is the size of eQVzz/h, for the isotope's tabulated quadrupole moment Q (Stone, IAEA, INDC(NDS)-0833, 2021). A site's number counts its element's sites in the structure's order.", "Spin–orbit coupling is left out, which can move the gradients at and beside Au. In our tests it moved some heavy elements' by next to nothing, and Bi's in Bi₂Se₃ by over half."], "caution": "Some of these results are doubtful; see the notes after them.", "values": {"sites": {"Ti": {"Vzz_1e21_V_per_m2": -2.14, "asymmetry": 0.0, "isotope": "49Ti", "quadrupole_coupling_size_MHz": 12.8, "highest_NQR_line_MHz": 2.74}, "Au": {"Vzz_1e21_V_per_m2": -21.2, "asymmetry": 0.55, "Vzz_axis": "at right angles to c (towards a neighbouring Zn)", "isotope": "197Au", "quadrupole_coupling_size_MHz": 281, "highest_NQR_line_MHz": 147}, "Zn1": {"Vzz_1e21_V_per_m2": -1.97, "asymmetry": 0.0, "isotope": "67Zn", "quadrupole_coupling_size_MHz": 5.82, "highest_NQR_line_MHz": 1.75}, "Zn2": {"Vzz_1e21_V_per_m2": -5.17, "asymmetry": 0.57, "isotope": "67Zn", "quadrupole_coupling_size_MHz": 15.3, "highest_NQR_line_MHz": 4.34}}}, "structure": {"cell": {"a": 7.714, "c": 5.435}, "sites": [["Ti", "2b", 0, 0, 0], ["Au", "6g", 0.3409, 0, 0.25], ["Zn", "4d", "1/3", "2/3", 0], ["Zn", "6g", 0.6731, 0, 0.25]], "relaxed_in": "r²SCAN", "starting_structure": "a calculated one from the Alexandria database"}, "ground_state": {"method": "r²SCAN", "program": "dft", "energy_above_hull_meV_per_atom": 20, "magnetic_order": "antiferromagnetic"}, "notes_on_the_results": {"notes": ["By Löwdin's projections in the DFT code, Au's d orbitals hold 9.74 electrons, and dxy + dx²−y² − (dxz + dyz)/2 − dz² is +0.04, with z along the axis of Vzz. These counts move charge from anions to cations, so they compare only between sites with like neighbours, and to about 0.03 electron. A positive imbalance makes Vzz more positive, but uneven p orbitals, which aren't counted, often outweigh it.", "The gradient at Au is less sure than the known error says. Those of linear gold(I) were 11 to 38% too small, and those of square-planar gold(III) up to 1.9 mm/s off, most of all where the measured one is near zero.", "At Ti, Zn1 and Zn2, a coarser mesh of k-points may change the gradient by up to a quarter, or by 0.04 × 10²¹ V/m² where it is small.", "The gradients are those of the magnetic state, whose order, uneven filling of the orbitals or slight distortion can give a site a gradient or an asymmetry that the structure's symmetry forbids. Where it makes a site's atoms differ, the largest is given. Vzz runs from −21.2 to −20.3 at Au and from −5.17 to −4.86 at Zn2. An NQR line leaves out the hyperfine field of that order, which would split it.", "The remaining notes are on the crystal's structure and ground state.", "Only some starts reach its moments, and DFT often gives such a metal moments that the real one lacks, so this one's may not be real.", "In its magnetic order, a distortion shifts atoms by up to 0.03 Å, which is averaged out in the structure that is given."]}, "run_times": {"this_property": ["r²SCAN single point with electric field gradients (36 atoms, 245 k-points, spin-polarised): 2.9 min on 16 vCPUs (Intel Xeon).", "r²SCAN single point with electric field gradients on a coarser k-mesh as a check (36 atoms, 108 k-points, spin-polarised): 2.2 min on 16 vCPUs (Intel Xeon).", "r²SCAN single point, 2 runs (36 atoms, 245 k-points, spin-polarised): 94 s to 2.5 min each on 16 vCPUs (AMD EPYC).", "Together these used 2.4 vCPU-hours."]}}